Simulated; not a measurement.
{"material": "amorphous SiO₂/largely crystalline HfO₂ with an oxide layer of 50% Gd and 50% Ta", "family": "dipole layers between amorphous silica and largely crystalline hafnia", "design": {"dopant": "Gd", "codopant": "Ta", "share": 50}, "added_cations_1e14_per_cm2": {"Gd": 3.63, "Ta": 3.63}, "method": "Learned potentials made this structure. NEP89 quenched the two films, and PET-MAD relaxed them, and then, with every mass set to 25 u, melted the middle of the stack at 5000 K, held it at 3200 K for 4.5 ps, cooled it to 1400 K in 9 ps and then to 100 K, and relaxed it. r²SCAN in VASP at 420 eV (PAW, Γ point, dipole correction) then relaxed it for up to 12 steps, towards 0.12 eV/Å. Atoms tagged 0 stayed where the potentials put them, and those tagged 2 moved as one body. A threshold shift is the vacuum step of a blank, which is the same stack with a layer of HfO₂, less this stack's. The learned potential is poor for open 4f shells, so it melted Y in place of Gd, and only the DFT relaxation tells the two apart. There Gd is trivalent, with its 4f electrons held in the core, so their levels are left out of the gap. Our DFT code has no PAW file of Eu, Gd or Yb with 4f in the core, so VASP calculated these cells. The undoped ones are our DFT code's.", "check_against_measurements": "This method missed its check: for six elements, differences between mean shifts were 0.32 V off, where 0.25 was allowed and predicting no change gives 0.44. That supports a large change's direction, and not its size. The other quantities are unchecked. Measured with Gd alone, in other stacks: about −0.35 V from a cap of unknown dose, though +0.11 V without the gate's silicon overlayer (Caraveo-Frescas et al., Applied Physics Letters, 2012).", "limits": "There is no silicon channel, gate metal or fixed charge, and the layer was put at the interface by hand. The potentials have no explicit long-range electrostatics. PET-MAD's energies favour large dipoles more than r²SCAN's do, so it probably exaggerates differences between layers. The slab's free faces can set its gap. The melt's height is fixed by an assumed volume for each oxide, which the added thickness mostly repeats.", "note": "This is one small glass. Its step scatters from glass to glass by 0.6 to 1.2 V, depending on the layer, so only the mean of many is a prediction. A state's shares are of its weight inside VASP's PAW spheres, and another division would give other shares.", "zero_of_the_shifts": "The blank only adds HfO₂ to HfO₂, which should shift nothing, yet its vacuum step lies 0.26 ± 0.05 V from that of the stack with no layer, for an unknown cause. So the zero of these shifts is unsure by about that much, and those from the blank were mostly more negative than the measured ones. This layer's mean shift is negative from the blank and positive from the stack with no layer, so the calculation doesn't show which way it moves a threshold.", "threshold_shift_of_all_cells_V": {"mean": -0.164, "standard_error": 0.07, "cells": 128, "mean_from_the_stack_with_no_layer": 0.1}, "r2SCAN": {"vacuum_step_hafnia_less_silica_eV": -2.39, "slab_gap_eV": 3.588, "highest_filled_state_shares": {"Si": 0.01, "O": 0.95, "Hf": 0.0, "Ta": 0.0, "Gd": 0.04}, "lowest_empty_state_shares": {"Si": 0.0, "O": 0.14, "Hf": 0.4, "Ta": 0.44, "Gd": 0.02}, "threshold_shift_V": 0.774, "largest_force_left_eV_per_angstrom": 0.157, "dopants": {"Gd": {"effective_coordination_number": 5.32, "oxygen_bond_angstrom": 2.289, "share_of_its_oxygens_on_Si": 0.58, "share_of_its_oxygens_on_Hf": 0.37}, "Ta": {"effective_coordination_number": 4.83, "oxygen_bond_angstrom": 1.945, "share_of_its_oxygens_on_Si": 0.17, "share_of_its_oxygens_on_Hf": 0.72}}, "Si_O_Si_bridges": 42, "oxygens_on_one_Si": 12, "O_O_bonds": 0}, "structure_from_the_learned_potentials": {"cell_angstrom": [10.5, 10.5, 29.0], "elements": "Si O Si O O O O O O Si O O O O Si Si O Si O Si O O O O Si O Si Si O O Si O O Si Si Si O O O Si O Si O O O Si Si Si Si O O O O O O O O O O O Si Si O O Si O O Si O O O O Hf O O O O O O O O O O O Hf Hf Hf O Hf O O O O O Hf Hf O O Hf O Hf O O O Hf O O O O Hf Hf O O Hf O O O O Hf Hf O O Hf Hf O O Hf O O Hf O O O Hf Hf O O O Hf O Hf O Hf O Ta O Gd O O O O O O Ta O Gd O O O Ta O Ta O Gd O Gd O O", "tags": "111010101100101011100001100001100000100110101101111001101110001000011100111121222112111212221112212122221211222122212111211211122111122112212222111111111111111111111111", "positions_angstrom": [[5.893, 9.475, 13.819], [0.007, 0.719, 10.053], [3.694, 9.872, 11.559], [9.895, 1.526, 5.979], [8.827, 4.051, 11.549], [2.95, 8.216, 5.257], [5.162, 9.407, 12.308], [3.954, 6.67, 8.682], [8.636, 1.409, 11.656], [9.206, 0.147, 10.857], [7.539, 0.433, 5.211], [5.524, 9.154, 5.182], [9.922, 7.702, 13.919], [8.316, 4.594, 7.623], [8.945, 8.897, 13.403], [4.426, 3.384, 8.505], [3.654, 6.407, 12.268], [7.228, 4.242, 8.794], [1.941, 2.453, 10.295], [0.412, 2.685, 6.522], [1.203, 8.597, 7.168], [1.874, 0.763, 8.147], [1.94, 2.366, 6.106], [7.12, 5.398, 9.96], [8.43, 5.505, 10.939], [10.326, 4.081, 5.957], [7.068, 9.426, 5.652], [8.041, 10.284, 8.252], [0.317, 2.795, 8.151], [5.833, 7.978, 9.756], [3.973, 4.985, 13.023], [9.375, 7.399, 7.203], [2.1, 6.208, 6.751], [9.219, 7.242, 5.585], [4.06, 9.236, 5.912], [2.875, 1.327, 6.957], [2.752, 8.555, 18.462], [3.12, 4.274, 8.177], [8.546, 5.795, 5.26], [7.82, 2.743, 11.301], [2.499, 10.179, 16.449], [1.636, 7.568, 5.979], [5.313, 1.484, 17.771], [5.764, 4.244, 8.152], [6.728, 2.941, 12.432], [3.376, 2.504, 11.09], [8.265, 1.59, 6.088], [4.466, 8.222, 8.962], [0.441, 6.735, 10.179], [4.523, 2.977, 10.049], [7.981, 10.186, 9.85], [0.289, 7.352, 5.052], [3.415, 0.221, 5.913], [9.537, 5.987, 9.932], [3.634, 9.174, 10.068], [9.588, 9.929, 7.916], [7.499, 2.898, 9.697], [3.731, 0.995, 11.548], [9.405, 9.438, 11.928], [7.849, 1.303, 7.666], [10.303, 8.498, 7.966], [2.657, 5.803, 8.226], [1.504, 5.921, 9.306], [7.112, 9.356, 7.284], [8.732, 4.411, 6.079], [4.313, 8.902, 7.463], [8.168, 8.371, 5.051], [1.002, 1.688, 9.194], [0.765, 6.735, 11.706], [0.161, 8.191, 9.503], [4.19, 2.051, 7.602], [7.878, 3.098, 5.586], [6.889, 8.194, 17.662], [0.837, 3.233, 19.772], [0.585, 5.955, 20.286], [5.161, 8.974, 17.545], [0.679, 4.381, 23.948], [6.527, 6.111, 18.005], [4.181, 4.381, 23.948], [0.68, 9.63, 23.949], [9.432, 1.972, 21.939], [8.995, 1.702, 15.883], [5.546, 5.224, 13.32], [7.681, 9.629, 23.948], [5.858, 1.866, 19.684], [5.85, 5.244, 19.768], [9.31, 7.337, 19.878], [4.182, 9.629, 23.948], [2.318, 7.147, 19.764], [5.931, 9.947, 22.129], [5.929, 1.974, 21.939], [9.432, 9.946, 22.128], [7.948, 8.571, 19.25], [0.674, 4.787, 16.426], [2.904, 1.7, 16.428], [2.43, 8.479, 23.519], [4.177, 7.189, 23.886], [4.516, 1.736, 15.313], [9.432, 3.23, 23.521], [1.257, 2.211, 15.458], [4.181, 5.814, 22.418], [7.683, 4.38, 23.949], [7.683, 7.188, 23.889], [4.182, 1.94, 23.896], [1.22, 9.966, 18.374], [2.43, 4.698, 22.13], [4.171, 6.458, 16.671], [4.113, 6.17, 20.242], [9.432, 4.694, 22.126], [5.931, 3.229, 23.522], [9.432, 8.478, 23.52], [7.75, 1.157, 20.143], [0.681, 7.188, 23.893], [4.182, 0.567, 22.423], [2.425, 7.225, 21.935], [4.162, 0.886, 20.323], [0.682, 1.939, 23.894], [8.647, 5.103, 15.712], [0.412, 4.777, 18.568], [3.632, 8.485, 16.432], [2.433, 1.977, 21.94], [1.904, 7.174, 15.59], [9.653, 1.807, 19.653], [2.431, 3.231, 23.523], [4.826, 8.711, 14.782], [3.12, 3.667, 17.051], [2.743, 2.363, 19.956], [5.932, 4.697, 22.13], [5.932, 7.222, 21.937], [7.772, 4.549, 17.403], [9.38, 3.401, 18.056], [4.435, 3.473, 19.909], [0.697, 0.643, 20.278], [7.682, 0.564, 22.421], [0.68, 5.816, 22.419], [7.324, 0.016, 17.044], [7.688, 5.887, 20.364], [7.681, 1.938, 23.891], [0.682, 0.567, 22.422], [9.932, 0.622, 18.058], [7.683, 5.814, 22.419], [9.434, 7.222, 21.937], [5.931, 8.479, 23.519], [2.432, 9.95, 22.131], [6.2, 1.471, 16.076], [6.789, 3.607, 19.005], [7.586, 4.482, 13.661], [2.299, 1.304, 18.342], [9.388, 6.127, 18.177], [3.453, 3.619, 12.273], [3.087, 4.972, 14.422], [7.27, 8.61, 13.397], [0.064, 9.064, 16.905], [2.773, 5.356, 16.261], [2.068, 5.875, 18.218], [1.88, 7.507, 13.226], [0.523, 8.427, 19.643], [6.438, 0.33, 14.493], [2.525, 9.343, 12.494], [9.09, 10.261, 16.367], [9.76, 3.567, 13.91], [10.164, 3.172, 15.571], [9.229, 10.089, 14.487], [10.106, 6.99, 15.97], [7.878, 6.305, 12.218], [5.841, 7.136, 11.7], [6.816, 3.263, 16.08], [8.251, 8.301, 16.243]]}, "structure_after_r2SCAN": {"cell_angstrom": [10.5, 10.5, 29.0], "elements": "Si O Si O O O O O O Si O O O O Si Si O Si O Si O O O O Si O Si Si O O Si O O Si Si Si O O O Si O Si O O O Si Si Si Si O O O O O O O O O O O Si Si O O Si O O Si O O O O Hf O O O O O O O O O O O Hf Hf Hf O Hf O O O O O Hf Hf O O Hf O Hf O O O Hf O O O O Hf Hf O O Hf O O O O Hf Hf O O Hf Hf O O Hf O O Hf O O O Hf Hf O O O Hf O Hf O Hf O Ta O Gd O O O O O O Ta O Gd O O O Ta O Ta O Gd O Gd O O", "tags": "111010101100101011100001100001100000100110101101111001101110001000011100111121222112111212221112212122221211222122212111211211122111122112212222111111111111111111111111", "positions_angstrom": [[5.895, 9.624, 13.806], [-0.013, 0.767, 10.04], [3.681, 9.912, 11.556], [9.895, 1.526, 5.979], [8.747, 4.131, 11.594], [2.95, 8.216, 5.257], [5.151, 9.49, 12.312], [3.954, 6.67, 8.682], [8.601, 1.473, 11.66], [9.182, 0.232, 10.835], [7.539, 0.433, 5.211], [5.524, 9.154, 5.182], [9.874, 7.852, 13.879], [8.316, 4.594, 7.623], [8.935, 9.064, 13.365], [4.426, 3.384, 8.505], [3.601, 6.452, 12.092], [7.225, 4.269, 8.786], [1.931, 2.474, 10.283], [0.412, 2.685, 6.522], [1.203, 8.597, 7.168], [1.874, 0.763, 8.147], [1.94, 2.366, 6.106], [7.081, 5.434, 9.949], [8.391, 5.572, 10.925], [10.326, 4.081, 5.957], [7.068, 9.426, 5.652], [8.041, 10.284, 8.252], [0.317, 2.795, 8.151], [5.882, 8.024, 9.661], [3.862, 5.079, 12.948], [9.375, 7.399, 7.203], [2.1, 6.208, 6.751], [9.219, 7.242, 5.585], [4.06, 9.236, 5.912], [2.875, 1.327, 6.957], [2.556, 8.778, 18.344], [3.12, 4.274, 8.177], [8.546, 5.795, 5.26], [7.775, 2.802, 11.316], [2.416, 10.38, 16.346], [1.636, 7.568, 5.979], [5.348, 1.761, 17.718], [5.764, 4.244, 8.152], [6.656, 2.997, 12.426], [3.347, 2.543, 11.09], [8.265, 1.59, 6.088], [4.472, 8.224, 8.933], [0.408, 6.711, 10.157], [4.508, 3.009, 10.064], [7.964, 10.227, 9.852], [0.289, 7.352, 5.052], [3.415, 0.221, 5.913], [9.502, 5.974, 9.883], [3.674, 9.161, 10.091], [9.588, 9.929, 7.916], [7.504, 2.94, 9.707], [3.689, 1.032, 11.553], [9.424, 9.529, 11.894], [7.849, 1.303, 7.666], [10.303, 8.498, 7.966], [2.657, 5.803, 8.226], [1.513, 5.921, 9.321], [7.112, 9.356, 7.284], [8.732, 4.411, 6.079], [4.313, 8.902, 7.463], [8.168, 8.371, 5.051], [1.001, 1.703, 9.182], [0.651, 6.69, 11.706], [0.156, 8.179, 9.504], [4.19, 2.051, 7.602], [7.878, 3.098, 5.586], [6.739, 8.567, 17.57], [0.674, 3.478, 19.631], [0.416, 6.242, 20.19], [4.952, 9.202, 17.607], [0.502, 4.748, 23.831], [6.39, 6.445, 17.91], [4.004, 4.748, 23.831], [0.503, 9.997, 23.831], [9.255, 2.339, 21.822], [8.548, 1.919, 15.845], [5.412, 5.306, 13.333], [7.503, 9.996, 23.83], [5.716, 2.231, 19.608], [5.684, 5.615, 19.655], [9.153, 7.631, 19.77], [4.005, 9.997, 23.831], [2.142, 7.403, 19.656], [5.754, 10.314, 22.011], [5.752, 2.341, 21.822], [9.255, 10.314, 22.01], [7.829, 8.879, 19.14], [0.552, 4.95, 16.402], [2.781, 1.874, 16.326], [2.253, 8.846, 23.402], [4.0, 7.557, 23.769], [4.452, 1.896, 15.281], [9.254, 3.597, 23.404], [0.97, 2.291, 15.616], [4.004, 6.182, 22.301], [7.506, 4.747, 23.832], [7.506, 7.555, 23.772], [4.005, 2.307, 23.778], [1.078, 10.221, 18.277], [2.253, 5.066, 22.013], [4.062, 6.653, 16.626], [3.939, 6.504, 20.149], [9.255, 5.061, 22.009], [5.754, 3.596, 23.405], [9.255, 8.846, 23.402], [7.59, 1.489, 20.048], [0.504, 7.555, 23.775], [4.005, 0.935, 22.306], [2.248, 7.592, 21.818], [4.014, 1.239, 20.228], [0.505, 2.306, 23.777], [8.57, 5.286, 15.68], [0.229, 5.037, 18.488], [3.533, 8.695, 16.385], [2.256, 2.344, 21.823], [1.803, 7.382, 15.6], [9.493, 2.074, 19.518], [2.254, 3.598, 23.406], [4.874, 8.868, 14.834], [3.019, 3.84, 16.904], [2.598, 2.659, 19.823], [5.755, 5.064, 22.013], [5.755, 7.59, 21.819], [7.566, 4.853, 17.32], [9.179, 3.656, 17.959], [4.24, 3.81, 19.763], [0.524, 0.939, 20.168], [7.505, 0.932, 22.304], [0.503, 6.184, 22.302], [7.144, 0.127, 16.964], [7.512, 6.261, 20.273], [7.504, 2.305, 23.773], [0.505, 0.934, 22.305], [9.797, 0.905, 17.923], [7.506, 6.181, 22.302], [9.257, 7.589, 21.82], [5.754, 8.847, 23.401], [2.255, 10.318, 22.014], [6.184, 1.725, 15.988], [6.638, 3.976, 18.973], [7.462, 4.607, 13.651], [2.206, 1.525, 18.243], [9.221, 6.375, 18.121], [3.372, 3.667, 12.277], [2.891, 5.25, 14.3], [7.279, 8.779, 13.391], [-0.041, 9.311, 16.836], [2.654, 5.564, 16.199], [1.922, 6.082, 18.155], [1.822, 7.507, 13.187], [0.369, 8.71, 19.549], [6.402, 0.523, 14.417], [2.524, 9.364, 12.498], [8.953, 10.452, 16.275], [9.675, 3.669, 13.944], [9.925, 3.338, 15.646], [9.24, 10.296, 14.418], [10.008, 7.19, 15.934], [7.821, 6.413, 12.177], [5.782, 7.222, 11.618], [6.591, 3.619, 16.012], [8.162, 8.533, 16.171]]}, "run_times": ["melt and quench of 2 cells with the learned potential PET-MAD, 64 runs (168 atoms): 2,312 to 5,656 s each on 4 vCPUs (AMD EPYC, Intel Xeon).", "r²SCAN relaxation in VASP, 128 runs (168 atoms): 1,260 to 5,704 s each on 16 vCPUs (AMD EPYC, Intel Xeon).", "HSE06 single point in VASP, 4 runs (168 atoms): 2,047 to 4,325 s each on 16 vCPUs (AMD EPYC)."]}